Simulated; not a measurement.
{"formula": "Zn(H2PO2)2", "space_group": "Pmma", "property": "large polarons", "method": {"name": "r²SCAN+rVV10, by Fröhlich's model and Feynman's solution of it, from the band masses, the Born charges and the vibrations at Γ, with the response to a field in r²SCAN", "program": "dft", "known_error": "In our tests on six simple semiconductors and halides, the electrons' coupling lay within 20% of the value that follows from measurements in five (listed by Devreese, arXiv:cond-mat/0004497) and was half of it in CuCl (whose measured phonon we took from memory), and holes, edges of d or f bands and compounds of Pb, Bi or Po weren't tested."}, "notes": ["Masses are in electron masses, at the polar phonons' energy from each band edge, and α is the Fröhlich coupling. The model leaves out short-range forces, which can trap a carrier whatever its α.", "Here k is in the reciprocal vectors of the cell that is given.", "The remaining notes are on the crystal's structure and ground state.", "The gap in r²SCAN+rVV10 is typically 20 to 30% too narrow, by our tests."], "caution": "Some of these results are doubtful; see the notes after them.", "structure": {"cell": {"a": 6.372, "b": 5.358, "c": 7.234}, "sites": [["Zn", "2a", 0, 0, 0], ["H", "4j", 0.0736, 0.5, 0.2624], ["H", "4k", 0.25, 0.2074, 0.5], ["P", "2e", 0.25, 0, 0.6196], ["P", "2f", 0.25, 0.5, 0.1456], ["O", "4i", 0.0461, 0, 0.7271], ["O", "4k", 0.25, 0.2612, 0.0318]], "relaxed_in": "r²SCAN+rVV10", "starting_structure": "a calculated one from the Materials Project"}, "values": {"electron_frohlich_coupling": 2.5, "electron_polaron_binding_meV": 129, "electron_polaron_mass_m_e": 1.1, "hole_frohlich_coupling": 5.13, "hole_polaron_binding_meV": 273, "hole_polaron_mass_m_e": 12, "mean_longitudinal_polar_phonon_meV": 50}, "ground_state": {"method": "r²SCAN+rVV10", "program": "dft", "energy_above_hull_meV_per_atom": 47, "magnetic_order": "none"}, "notes_on_the_results": {"notes": ["ε∞ is 2.69 and ε₀ is 5.19, and 1/ε∞ − 1/ε₀, as a mean over directions, is 0.178. The longitudinal polar modes that screen most lie between 22 and 147 meV. One mean stands for them only roughly.", "Electrons, at Γ: the conductivity mass is 0.63, and α uses ⟨√m⟩² = 0.65. Summed over the polar modes, α is 2.50, and with a mean phonon of 50 meV the length √(ħ/2mω) is 10.8 Å. The polaron is bound by 129 meV, and its mass is 1.1.", "Holes, at the zone-boundary point k = (0, 0, 0.5): the conductivity mass is 2.5, and α uses ⟨√m⟩² = 2.6, over 2 bands. Summed over the polar modes, α is 5.13, and with a mean phonon of 49 meV the length √(ħ/2mω) is 5.5 Å. The polaron is bound by 273 meV, and its mass is 12. The bands' mixing, which is left out, would make the polaron heavier. By direction and band, the masses run from about 1.1 to 5.5 or more, so one mass stands for them only roughly. So heavy a carrier, with so short a length, may really be a small polaron, which this model doesn't describe."]}, "run_times": {"this_property": ["r²SCAN+rVV10 finite-difference Γ-point phonons with their ground state (22 atoms, 48 k-points): 61 s on 16 vCPUs (AMD EPYC).", "r²SCAN DFPT permittivity and Born charges with their ground state (22 atoms, 48 k-points, further k-points of its own for the field's response): 16 s on 16 vCPUs (AMD EPYC).", "r²SCAN+rVV10 single point with band energies, 2 runs (22 atoms, 48 k-points, bands at 56 k-points): 8 to 9 s each on 16 vCPUs (AMD EPYC).", "Together these used 25 vCPU-minutes."]}}